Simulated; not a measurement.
{"material": "amorphous Ho₀.₈Zr₀.₂O₁.₃₇N₀.₁₅ on GaN", "family": "amorphous insulators on GaN and silicon carbide", "design": {"channel": "GaN", "host": "Ho", "guest": "Zr", "share": 0.2, "nitrogen": 0.1}, "what": "one cell of amorphous Ho₀.₈Zr₀.₂O₁.₃₇N₀.₁₅", "formula": "Ho32Zr8N6O55", "method": "Quenched from the melt with the learned potential PET-MAD, which also gave the vibrations, and relaxed with its cell in r²SCAN (our DFT code). The gap with vibrations is from one snapshot, so its difference from the gap at rest is noisy. A gap is at Γ. It passes over one filled level for every 20 anions, and up to as many empty ones that are spread over fewer than ten atoms. The optical permittivity is from r²SCAN in VASP.", "check_against_measurements": {"summary": "Barriers for holes were compared with 18 photoemission values from three groups, mostly of simple oxides on GaN. A change of insulator within one group's values was 0.63 eV off, against 1.03 eV for predicting no change, but among the metal oxides alone it was hardly better than predicting no change. Barriers for electrons failed the same check (1.6 eV off, no better than no change), and oxynitrides, the interface's own dipole and the other properties are unchecked.", "properties": {"barrier for holes": {"bar": "missed, with an error in a change of 0.63 eV, where 0.5 was allowed and predicting no change gives 1.03", "least_change_taken_as_resolved": "0.65 eV"}}, "failed": {"barrier for electrons": "an error in a change of 1.63 eV, against a bar of 0.50 and 1.60 for predicting no change"}}, "caveats": ["The learned potential treated Ho as Y. DFT has Ho with its 4f shell in the core, so the edges leave out any 4f levels.", "The hybrid's gaps of these glasses can miss those of real films by about 2 eV either way. Silica's is 9.9 eV against a measured 8.9 (Afanas'ev and Stesmans, 2000), and MgO's barriers on GaN are 2.3 eV for holes and 0.1 for electrons, against a measured 1.2 and 2.8 (Supardan and colleagues, 2019)."], "caution": "Some of these results are doubtful; see the notes after them.", "quench_ps": 13.8, "partly_crystallised": false, "density_g_cm3": 7.842, "optical_permittivity_zz": 4.132, "gap_ev": {"r2scan": 3.293, "hse06": 4.115, "dielectric_dependent_pbe0": 4.794, "dielectric_dependent_pbe0_with_vibrations": 4.691}, "cations": {"Ho": {"anions_around": 6.094, "median_bond_angstrom": 2.28}, "Zr": {"anions_around": 5.75, "median_bond_angstrom": 2.128}}, "largest_force_left_ev_angstrom": 0.026, "structure_from_learned_potential": {"lattice_angstrom": [[11.519, 0.0, 0.0], [0.0, 11.519, 0.0], [0.0, 0.0, 11.519]], "sites_fractional": [["Ho", 0.0666, 0.1339, 0.5708], ["Ho", 0.5841, 0.8012, 0.9534], ["O", 0.2047, 0.8079, 0.9524], ["Zr", 0.7661, 0.0788, 0.9858], ["Ho", 0.3628, 0.6618, 0.666], ["O", 0.4038, 0.8344, 0.4291], ["O", 0.0722, 0.2808, 0.9481], ["Ho", 0.0051, 0.8888, 0.9532], ["O", 0.0278, 0.3139, 0.1851], ["O", 0.9614, 0.775, 0.1073], ["Ho", 0.4818, 0.2665, 0.1081], ["N", 0.2504, 0.3435, 0.2751], ["O", 0.5669, 0.6516, 0.0609], ["Ho", 0.8378, 0.3253, 0.5524], ["Ho", 0.8966, 0.314, 0.8512], ["Ho", 0.3929, 0.6635, 0.1209], ["Zr", 0.3947, 0.4165, 0.8791], ["Zr", 0.6452, 0.5072, 0.2965], ["O", 0.2068, 0.8289, 0.2319], ["O", 0.9585, 0.2274, 0.4368], ["Ho", 0.0194, 0.1537, 0.0852], ["O", 0.9027, 0.9414, 0.3355], ["O", 0.3875, 0.0923, 0.1853], ["O", 0.2577, 0.6056, 0.2614], ["O", 0.7596, 0.4509, 0.6887], ["Zr", 0.0805, 0.9323, 0.3264], ["O", 0.8971, 0.0055, 0.0947], ["N", 0.1702, 0.0233, 0.4398], ["Ho", 0.8574, 0.6097, 0.7746], ["O", 0.1717, 0.32, 0.5315], ["Ho", 0.7532, 0.0223, 0.4204], ["Ho", 0.1459, 0.6261, 0.9006], ["N", 0.306, 0.5397, 0.9878], ["Ho", 0.8171, 0.8578, 0.1882], ["Ho", 0.0459, 0.8093, 0.63], ["O", 0.9294, 0.2188, 0.6872], ["O", 0.964, 0.9777, 0.6154], ["O", 0.1312, 0.0371, 0.9608], ["N", 0.079, 0.7527, 0.4165], ["Ho", 0.3332, 0.9841, 0.5401], ["Ho", 0.0647, 0.3672, 0.365], ["O", 0.5537, 0.699, 0.5818], ["O", 0.4652, 0.9845, 0.6818], ["O", 0.5905, 0.121, 0.0354], ["Ho", 0.5983, 0.5017, 0.6128], ["O", 0.7302, 0.4861, 0.1525], ["O", 0.3187, 0.285, 0.0017], ["O", 0.9856, 0.4676, 0.5208], ["O", 0.4485, 0.7837, 0.8009], ["O", 0.2293, 0.3629, 0.7551], ["Ho", 0.1932, 0.395, 0.0901], ["O", 0.8787, 0.0015, 0.8689], ["Ho", 0.303, 0.9072, 0.8115], ["Ho", 0.2234, 0.1863, 0.8654], ["O", 0.4597, 0.5157, 0.741], ["O", 0.4365, 0.8525, 0.0901], ["Ho", 0.2714, 0.961, 0.0858], ["O", 0.2334, 0.0997, 0.6828], ["O", 0.9699, 0.5321, 0.2798], ["Ho", 0.2692, 0.1568, 0.3154], ["O", 0.2481, 0.8322, 0.6397], ["O", 0.6513, 0.8771, 0.3124], ["O", 0.6966, 0.9219, 0.5739], ["O", 0.5252, 0.3684, 0.2742], ["O", 0.6889, 0.6811, 0.8392], ["O", 0.7252, 0.1729, 0.833], ["O", 0.6889, 0.9159, 0.0653], ["Ho", 0.8074, 0.0527, 0.7035], ["Ho", 0.5498, 0.9913, 0.1831], ["Ho", 0.368, 0.4658, 0.3644], ["Zr", 0.257, 0.7288, 0.3922], ["O", 0.6476, 0.9465, 0.8232], ["O", 0.7272, 0.6517, 0.3793], ["O", 0.0629, 0.5398, 0.0539], ["O", 0.8985, 0.6954, 0.6108], ["N", 0.5382, 0.3759, 0.9644], ["O", 0.1882, 0.6063, 0.7126], ["O", 0.1396, 0.0551, 0.2047], ["O", 0.8388, 0.478, 0.9346], ["O", 0.0019, 0.7478, 0.8216], ["Ho", 0.3394, 0.2716, 0.6141], ["Ho", 0.5732, 0.2468, 0.4251], ["Ho", 0.0802, 0.6633, 0.1962], ["Zr", 0.1185, 0.4568, 0.6544], ["O", 0.4212, 0.2512, 0.779], ["O", 0.6358, 0.1156, 0.3049], ["O", 0.3669, 0.0427, 0.9194], ["O", 0.0026, 0.4703, 0.7753], ["N", 0.5001, 0.6182, 0.3111], ["O", 0.2987, 0.5943, 0.4965], ["Ho", 0.531, 0.1208, 0.8442], ["Ho", 0.9064, 0.4355, 0.1097], ["O", 0.4012, 0.1525, 0.4654], ["Ho", 0.6577, 0.5193, 0.9682], ["Zr", 0.5701, 0.7479, 0.4039], ["Ho", 0.913, 0.6272, 0.4413], ["Zr", 0.5847, 0.8586, 0.689], ["O", 0.7165, 0.1717, 0.5396], ["O", 0.466, 0.3866, 0.5218], ["O", 0.6948, 0.4139, 0.4427], ["O", 0.8485, 0.2313, 0.0278]]}, "structure_after_r2scan": {"lattice_angstrom": [[11.416, -0.357, 0.006], [-0.357, 11.22, 0.046], [0.006, 0.046, 11.537]], "sites_fractional": [["Ho", 0.0643, 0.1346, 0.5687], ["Ho", 0.5838, 0.7935, 0.949], ["O", 0.1997, 0.8008, 0.9601], ["Zr", 0.7667, 0.0688, 0.9829], ["Ho", 0.3652, 0.6665, 0.6536], ["O", 0.4029, 0.8293, 0.4528], ["O", 0.0774, 0.2765, 0.9469], ["Ho", 0.9981, 0.8794, 0.9564], ["O", 0.0276, 0.3024, 0.1872], ["O", 0.9546, 0.769, 0.1171], ["Ho", 0.4838, 0.2677, 0.1075], ["N", 0.249, 0.3379, 0.2737], ["O", 0.5785, 0.6491, 0.0781], ["Ho", 0.8359, 0.3326, 0.5592], ["Ho", 0.9046, 0.3105, 0.8536], ["Ho", 0.3978, 0.6603, 0.1278], ["Zr", 0.3958, 0.4212, 0.8781], ["Zr", 0.6449, 0.5227, 0.2895], ["O", 0.2102, 0.8268, 0.2364], ["O", 0.9393, 0.2121, 0.4356], ["Ho", 0.022, 0.1439, 0.0835], ["O", 0.8998, 0.9405, 0.333], ["O", 0.3913, 0.0905, 0.1854], ["O", 0.255, 0.6004, 0.2622], ["O", 0.7563, 0.4483, 0.6898], ["Zr", 0.0755, 0.9253, 0.326], ["O", 0.8932, 0.995, 0.0924], ["N", 0.1651, 0.0227, 0.4409], ["Ho", 0.859, 0.6033, 0.7762], ["O", 0.1718, 0.3173, 0.5268], ["Ho", 0.7672, 0.0534, 0.4115], ["Ho", 0.1459, 0.6171, 0.9004], ["N", 0.3102, 0.5403, 0.9886], ["Ho", 0.8043, 0.8426, 0.1982], ["Ho", 0.0404, 0.8098, 0.6293], ["O", 0.9325, 0.2226, 0.6836], ["O", 0.9606, 0.9754, 0.6201], ["O", 0.1309, 0.0293, 0.9621], ["N", 0.0752, 0.7469, 0.4166], ["Ho", 0.3248, 0.9882, 0.5462], ["Ho", 0.0608, 0.3592, 0.3631], ["O", 0.5655, 0.7046, 0.5838], ["O", 0.4622, 0.0009, 0.6844], ["O", 0.5932, 0.1233, 0.0333], ["Ho", 0.6005, 0.5092, 0.6152], ["O", 0.7333, 0.4743, 0.1547], ["O", 0.3188, 0.2819, 0.0046], ["O", 0.9896, 0.4643, 0.5167], ["O", 0.4485, 0.7847, 0.7966], ["O", 0.2264, 0.3598, 0.7516], ["Ho", 0.1948, 0.39, 0.0913], ["O", 0.882, 0.9981, 0.8675], ["Ho", 0.3024, 0.8986, 0.8171], ["Ho", 0.2256, 0.1823, 0.8633], ["O", 0.4543, 0.5198, 0.7334], ["O", 0.4358, 0.8484, 0.0848], ["Ho", 0.271, 0.9568, 0.0854], ["O", 0.2287, 0.101, 0.6788], ["O", 0.9692, 0.5199, 0.2799], ["Ho", 0.2724, 0.1525, 0.3137], ["O", 0.2423, 0.8331, 0.6458], ["O", 0.6473, 0.8981, 0.3145], ["O", 0.6959, 0.9413, 0.5681], ["O", 0.5196, 0.3767, 0.2723], ["O", 0.6977, 0.673, 0.8552], ["O", 0.7344, 0.1768, 0.8319], ["O", 0.6841, 0.9101, 0.0669], ["Ho", 0.8108, 0.0536, 0.7047], ["Ho", 0.5528, 0.9961, 0.179], ["Ho", 0.3643, 0.4647, 0.3685], ["Zr", 0.2526, 0.725, 0.3917], ["O", 0.649, 0.9499, 0.823], ["O", 0.7395, 0.681, 0.3475], ["O", 0.0642, 0.5308, 0.0554], ["O", 0.8912, 0.6867, 0.6065], ["N", 0.5408, 0.373, 0.9559], ["O", 0.2007, 0.6052, 0.7218], ["O", 0.1417, 0.0493, 0.2016], ["O", 0.8449, 0.472, 0.9365], ["O", 0.0048, 0.7453, 0.817], ["Ho", 0.3386, 0.2753, 0.6143], ["Ho", 0.5719, 0.2554, 0.4214], ["Ho", 0.0783, 0.6578, 0.1925], ["Zr", 0.1248, 0.4588, 0.648], ["O", 0.4143, 0.2534, 0.7797], ["O", 0.643, 0.1357, 0.2968], ["O", 0.3673, 0.0436, 0.9186], ["O", 0.0061, 0.4733, 0.7706], ["N", 0.4972, 0.6277, 0.3199], ["O", 0.2763, 0.581, 0.5001], ["Ho", 0.5348, 0.1367, 0.8468], ["Ho", 0.9045, 0.4181, 0.1122], ["O", 0.4003, 0.1578, 0.4641], ["Ho", 0.6691, 0.5186, 0.9793], ["Zr", 0.5747, 0.7618, 0.4093], ["Ho", 0.9073, 0.6197, 0.4363], ["Zr", 0.5776, 0.8774, 0.6825], ["O", 0.7053, 0.1871, 0.5367], ["O", 0.4699, 0.3944, 0.5198], ["O", 0.704, 0.4421, 0.4394], ["O", 0.8541, 0.2263, 0.03]]}, "notes_on_the_results": {"known_limit": "Against 12 measured cases on GaN and SiC, ten of this method's conduction edges were within about 0.8 eV, as often high as low. MgO's was about 3 eV too low, and that of an oxide of Al and Ti 1.5 eV too high. So a change in the barrier for electrons between insulators was no better than predicting none. Where our DFT code holds a lanthanide's 4f shell in the core, it uses pslibrary's PAW files with an added f projector. That projector was set by agreement with VASP, so a repeat in VASP isn't wholly independent. "}, "run_times": ["r²SCAN and HSE06 on the channel's crystal in our DFT code (4 atoms): 11 s on 16 vCPUs (Intel Xeon).", "melt, quench and vibrations of the glass with PET-MAD, 6 runs (101 atoms): 1,975 to 2,127 s each on 4 vCPUs (AMD EPYC).", "r²SCAN relaxation of the glass in our DFT code, 6 runs (101 atoms): 141 to 811 s each on 16 vCPUs (AMD EPYC, Intel Xeon).", "levels of the glass in our DFT code, once with HSE06 and twice with dielectric-dependent PBE0, 6 runs (101 atoms): 231 to 613 s each on 16 vCPUs (AMD EPYC, Intel Xeon).", "melt and quench of the insulator on the channel with PET-MAD, 10 runs (280 atoms): 1,167 to 1,548 s each on 16 vCPUs (AMD EPYC, Intel Xeon).", "r²SCAN relaxation of the stack in our DFT code, 10 runs (370 atoms): 350 to 778 s each on 16 vCPUs (AMD EPYC, Intel Xeon)."]}